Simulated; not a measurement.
{"material": "amorphous Hf₀.₆La₀.₄O₁.₅₄N₀.₁₇ on 4H-SiC", "family": "amorphous insulators on GaN and silicon carbide", "design": {"channel": "4H-SiC", "host": "Hf", "guest": "La", "share": 0.4, "nitrogen": 0.1}, "what": "one cell of amorphous Hf₀.₆La₀.₄O₁.₅₄N₀.₁₇", "formula": "Hf21La14N6O54", "method": "Quenched from the melt with the learned potential PET-MAD, which also gave the vibrations, and relaxed with its cell in r²SCAN (our DFT code). The gap with vibrations is from one snapshot, so its difference from the gap at rest is noisy. A gap is at Γ. It passes over one filled level for every 20 anions, and up to as many empty ones that are spread over fewer than ten atoms. The optical permittivity is from r²SCAN in VASP.", "check_against_measurements": {"summary": "Barriers for holes were compared with 18 photoemission values from three groups, mostly of simple oxides on GaN. A change of insulator within one group's values was 0.63 eV off, against 1.03 eV for predicting no change, but among the metal oxides alone it was hardly better than predicting no change. Barriers for electrons failed the same check (1.6 eV off, no better than no change), and oxynitrides, the interface's own dipole and the other properties are unchecked.", "properties": {"barrier for holes": {"bar": "missed, with an error in a change of 0.63 eV, where 0.5 was allowed and predicting no change gives 1.03", "least_change_taken_as_resolved": "0.65 eV"}}, "failed": {"barrier for electrons": "an error in a change of 1.63 eV, against a bar of 0.50 and 1.60 for predicting no change"}}, "known_limit": "Against 12 measured cases on GaN and SiC, ten of this method's conduction edges were within about 0.8 eV, as often high as low. MgO's was about 3 eV too low, and that of an oxide of Al and Ti 1.5 eV too high. So a change in the barrier for electrons between insulators was no better than predicting none.", "caveats": ["By our own rule, a cell is partly crystallised if its cations' strongest Bragg peak is over half a perfect crystal's. Glassy ones have 0.15 to 0.4 of it, and some lie between.", "The hybrid's gaps of these glasses can miss those of real films by about 2 eV either way. Silica's is 9.9 eV against a measured 8.9 (Afanas'ev and Stesmans, 2000), and MgO's barriers on GaN are 2.3 eV for holes and 0.1 for electrons, against a measured 1.2 and 2.8 (Supardan and colleagues, 2019)."], "quench_ps": 13.8, "partly_crystallised": false, "density_g_cm3": 7.843, "optical_permittivity_zz": 4.432, "gap_ev": {"r2scan": 3.82, "hse06": 4.665, "dielectric_dependent_pbe0": 5.205, "dielectric_dependent_pbe0_with_vibrations": 4.95}, "cations": {"Hf": {"anions_around": 5.714, "median_bond_angstrom": 2.077}, "La": {"anions_around": 7.071, "median_bond_angstrom": 2.539}}, "largest_force_left_ev_angstrom": 0.047, "structure_from_learned_potential": {"lattice_angstrom": [[11.179, 0.0, 0.0], [0.0, 11.179, 0.0], [0.0, 0.0, 11.179]], "sites_fractional": [["La", 0.5853, 0.714, 0.0063], ["Hf", 0.9932, 0.2814, 0.3397], ["O", 0.6001, 0.8338, 0.781], ["Hf", 0.4914, 0.2308, 0.0609], ["O", 0.1929, 0.525, 0.1869], ["N", 0.0906, 0.2268, 0.1892], ["O", 0.5945, 0.0998, 0.9593], ["Hf", 0.2445, 0.1588, 0.8585], ["O", 0.2602, 0.1552, 0.5248], ["La", 0.538, 0.9192, 0.3759], ["O", 0.6628, 0.2849, 0.5054], ["O", 0.0938, 0.2379, 0.9437], ["Hf", 0.6981, 0.6628, 0.3744], ["O", 0.1993, 0.0013, 0.1955], ["O", 0.6393, 0.2324, 0.1679], ["O", 0.6135, 0.7702, 0.2579], ["O", 0.3097, 0.9483, 0.4032], ["O", 0.5212, 0.3634, 0.9499], ["O", 0.9469, 0.1761, 0.7534], ["O", 0.9988, 0.633, 0.5665], ["Hf", 0.6393, 0.6953, 0.6693], ["O", 0.8423, 0.6294, 0.265], ["La", 0.2666, 0.8548, 0.8265], ["O", 0.875, 0.9634, 0.6797], ["Hf", 0.931, 0.7968, 0.6177], ["O", 0.1522, 0.051, 0.7217], ["La", 0.7494, 0.0465, 0.0872], ["O", 0.1568, 0.9953, 0.9433], ["O", 0.7822, 0.3091, 0.961], ["La", 0.399, 0.4976, 0.2885], ["Hf", 0.9336, 0.3203, 0.8652], ["La", 0.0531, 0.5783, 0.3591], ["La", 0.0878, 0.6003, 0.8255], ["Hf", 0.9322, 0.9553, 0.3688], ["N", 0.3348, 0.1459, 0.0122], ["O", 0.7366, 0.0388, 0.3455], ["O", 0.5562, 0.3804, 0.7062], ["Hf", 0.5463, 0.9974, 0.8222], ["O", 0.3167, 0.6723, 0.8856], ["O", 0.9793, 0.4542, 0.9835], ["O", 0.8169, 0.2786, 0.3081], ["Hf", 0.1078, 0.391, 0.0902], ["Hf", 0.9955, 0.0055, 0.8061], ["La", 0.2933, 0.1783, 0.3153], ["N", 0.6061, 0.5072, 0.341], ["O", 0.4398, 0.8938, 0.9531], ["O", 0.3001, 0.8377, 0.623], ["Hf", 0.5809, 0.4507, 0.5224], ["O", 0.4122, 0.3849, 0.4836], ["O", 0.0701, 0.9092, 0.4924], ["O", 0.3829, 0.049, 0.7652], ["O", 0.4821, 0.6016, 0.6029], ["O", 0.9408, 0.9874, 0.1895], ["La", 0.8057, 0.158, 0.6093], ["La", 0.4625, 0.2076, 0.6122], ["O", 0.2205, 0.4741, 0.9623], ["N", 0.7248, 0.5662, 0.5476], ["O", 0.7171, 0.5467, 0.0023], ["O", 0.0516, 0.8265, 0.7595], ["O", 0.3014, 0.7989, 0.1486], ["O", 0.1592, 0.3542, 0.3896], ["Hf", 0.656, 0.1994, 0.3429], ["La", 0.7734, 0.4329, 0.1638], ["Hf", 0.319, 0.6664, 0.5626], ["Hf", 0.2659, 0.6334, 0.0573], ["O", 0.8246, 0.6929, 0.7171], ["O", 0.7518, 0.8474, 0.0396], ["O", 0.9651, 0.121, 0.4344], ["O", 0.4024, 0.3082, 0.1991], ["O", 0.4349, 0.5921, 0.0981], ["N", 0.232, 0.5521, 0.6652], ["O", 0.9507, 0.3936, 0.4958], ["O", 0.0962, 0.7081, 0.0097], ["O", 0.9799, 0.4327, 0.2247], ["Hf", 0.2162, 0.8287, 0.3035], ["Hf", 0.6669, 0.4275, 0.8648], ["Hf", 0.2145, 0.9867, 0.5588], ["La", 0.1677, 0.358, 0.5942], ["O", 0.4801, 0.0308, 0.1875], ["O", 0.5892, 0.5909, 0.8175], ["O", 0.5005, 0.1314, 0.4113], ["O", 0.0404, 0.7971, 0.2847], ["N", 0.2603, 0.6735, 0.3906], ["O", 0.8473, 0.8261, 0.4556], ["Hf", 0.353, 0.9769, 0.0864], ["Hf", 0.0697, 0.0797, 0.0885], ["O", 0.6245, 0.0894, 0.6889], ["Hf", 0.8777, 0.5026, 0.6169], ["O", 0.0174, 0.4292, 0.7392], ["La", 0.9183, 0.7546, 0.1088], ["La", 0.389, 0.4845, 0.8049], ["O", 0.299, 0.2908, 0.7529], ["O", 0.6113, 0.7794, 0.5085], ["O", 0.9257, 0.0474, 0.9665], ["O", 0.7991, 0.3855, 0.7409]]}, "structure_after_r2scan": {"lattice_angstrom": [[11.29, 0.238, 0.411], [0.238, 11.088, 0.104], [0.411, 0.104, 11.254]], "sites_fractional": [["La", 0.582, 0.712, 0.0007], ["Hf", 0.9872, 0.2859, 0.3434], ["O", 0.6055, 0.8341, 0.7778], ["Hf", 0.4882, 0.2243, 0.0658], ["O", 0.1909, 0.5237, 0.1851], ["N", 0.0908, 0.2283, 0.19], ["O", 0.601, 0.095, 0.9573], ["Hf", 0.2503, 0.1544, 0.8581], ["O", 0.255, 0.1531, 0.529], ["La", 0.532, 0.9214, 0.3633], ["O", 0.66, 0.279, 0.5003], ["O", 0.0914, 0.2325, 0.9455], ["Hf", 0.689, 0.6589, 0.3671], ["O", 0.1923, 0.005, 0.2065], ["O", 0.6352, 0.2278, 0.1689], ["O", 0.6007, 0.7633, 0.2523], ["O", 0.3105, 0.9447, 0.4013], ["O", 0.5187, 0.359, 0.9513], ["O", 0.9549, 0.1771, 0.7538], ["O", 0.0004, 0.6327, 0.5597], ["Hf", 0.6349, 0.6953, 0.6624], ["O", 0.8397, 0.6385, 0.2582], ["La", 0.2714, 0.8438, 0.83], ["O", 0.8729, 0.9686, 0.6858], ["Hf", 0.9311, 0.7991, 0.618], ["O", 0.1593, 0.0354, 0.7334], ["La", 0.7542, 0.0518, 0.0775], ["O", 0.1873, 0.9914, 0.9643], ["O", 0.7882, 0.3004, 0.9626], ["La", 0.3994, 0.4961, 0.2903], ["Hf", 0.9417, 0.3194, 0.8656], ["La", 0.0479, 0.5815, 0.3551], ["La", 0.0785, 0.601, 0.8309], ["Hf", 0.9266, 0.9619, 0.3708], ["N", 0.3385, 0.1545, 0.005], ["O", 0.7372, 0.031, 0.3332], ["O", 0.5603, 0.3706, 0.7042], ["Hf", 0.5479, 0.9977, 0.8246], ["O", 0.3554, 0.6724, 0.8964], ["O", 0.9769, 0.4525, 0.9887], ["O", 0.8197, 0.2754, 0.2931], ["Hf", 0.109, 0.3926, 0.0911], ["Hf", 0.9926, 0.0013, 0.7994], ["La", 0.2874, 0.1734, 0.3142], ["N", 0.6066, 0.5022, 0.3423], ["O", 0.4413, 0.8941, 0.9536], ["O", 0.3022, 0.8351, 0.6217], ["Hf", 0.5811, 0.4493, 0.5256], ["O", 0.4042, 0.4028, 0.502], ["O", 0.073, 0.9162, 0.488], ["O", 0.3879, 0.0458, 0.7643], ["O", 0.4818, 0.6046, 0.6126], ["O", 0.9408, 0.9896, 0.1899], ["La", 0.8017, 0.1749, 0.6235], ["La", 0.4614, 0.2011, 0.6081], ["O", 0.2199, 0.4809, 0.9592], ["N", 0.7218, 0.5628, 0.5432], ["O", 0.7081, 0.537, 0.9978], ["O", 0.0463, 0.8202, 0.7568], ["O", 0.2945, 0.7982, 0.1496], ["O", 0.1563, 0.3497, 0.3888], ["Hf", 0.6619, 0.1962, 0.3398], ["La", 0.7819, 0.4343, 0.1562], ["Hf", 0.3212, 0.6646, 0.5614], ["Hf", 0.2711, 0.6336, 0.0572], ["O", 0.82, 0.6881, 0.7076], ["O", 0.7561, 0.8475, 0.0415], ["O", 0.9469, 0.1261, 0.4395], ["O", 0.3941, 0.3093, 0.201], ["O", 0.4353, 0.5913, 0.1067], ["N", 0.2316, 0.5663, 0.6793], ["O", 0.9429, 0.3973, 0.4941], ["O", 0.1131, 0.7214, 0.9989], ["O", 0.98, 0.4369, 0.2274], ["Hf", 0.2122, 0.8296, 0.3107], ["Hf", 0.6652, 0.422, 0.8684], ["Hf", 0.212, 0.9832, 0.5592], ["La", 0.1778, 0.3699, 0.5886], ["O", 0.4581, 0.0418, 0.1835], ["O", 0.5955, 0.5844, 0.8117], ["O", 0.5016, 0.1348, 0.4074], ["O", 0.0405, 0.7983, 0.289], ["N", 0.2564, 0.6688, 0.3945], ["O", 0.8479, 0.837, 0.4685], ["Hf", 0.3421, 0.9792, 0.0816], ["Hf", 0.0723, 0.0804, 0.0926], ["O", 0.6243, 0.0919, 0.6884], ["Hf", 0.8735, 0.5101, 0.6192], ["O", 0.0152, 0.4337, 0.7368], ["La", 0.9268, 0.7726, 0.1102], ["La", 0.3921, 0.4797, 0.802], ["O", 0.2949, 0.2899, 0.7475], ["O", 0.6038, 0.7793, 0.5002], ["O", 0.9419, 0.0318, 0.9678], ["O", 0.8025, 0.3819, 0.7416]]}, "run_times": ["r²SCAN and HSE06 on the channel's crystal in our DFT code (8 atoms): 8 s on 16 vCPUs (Intel Xeon).", "melt, quench and vibrations of the glass with PET-MAD, 6 runs (95 atoms): 2,082 to 2,188 s each on 4 vCPUs (AMD EPYC).", "r²SCAN relaxation of the glass in our DFT code, 6 runs (95 atoms): 188 to 1,425 s each on 16 vCPUs (AMD EPYC, Intel Xeon).", "levels of the glass in our DFT code, once with HSE06 and twice with dielectric-dependent PBE0, 6 runs (95 atoms): 432 to 1,003 s each on 16 vCPUs (AMD EPYC, Intel Xeon).", "melt and quench of the insulator on the channel with PET-MAD, 10 runs (269 atoms): 1,125 to 1,647 s each on 16 vCPUs (AMD EPYC).", "r²SCAN relaxation of the stack in our DFT code, 10 runs (365 atoms): 278 to 501 s each on 16 vCPUs (Intel Xeon)."]}